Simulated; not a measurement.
{"formula": "Y3BiO7", "space_group": "P-1", "property": "point defect", "of": {"defect": "Y on Bi's site", "site": ["Bi", "1b", 0, 0, 0.5]}, "method": {"name": "HSE06 supercell at one k-point, with the atoms held where r²SCAN left them after a search in PBEsol, and corrected for its size", "program": "VASP 6.6.1, with our DFT code for the band gap and the permittivities, and pydefect 0.10.1 for the correction", "known_error": "This sort of defect wasn't checked systematically, but donors' levels deeper than 0.1 eV were 0.3 eV from measured ones on average, and anion vacancies' 0.5 eV; it binds localised holes less deeply than our study in r²SCAN, by up to 2 eV in the widest gaps."}, "notes": ["This Y has no valence electron left to give once the defect's charge is −2, so at 0 the further holes are on the host's atoms. Only the nearest neighbours are listed, so longer bonds may be left out.", "In such a compound of Bi, HSE06's gap may be too wide as well as too narrow, and the levels' depths err with it.", "The remaining notes are on the crystal's structure and ground state.", "The gap in r²SCAN is typically 20 to 30% too narrow, by our tests."], "caution": "Some of these results are doubtful; see the notes after them.", "structure": {"cell": {"a": 6.497, "b": 6.488, "c": 7.643, "alpha": 73.1, "beta": 89.69, "gamma": 81.3}, "sites": [["Y", "2i", 0.2651, 0.4768, 0.3869], ["Y", "2i", 0.271, 0.4629, 0.8827], ["Y", "2i", 0.462, 0.9944, 0.2516], ["Bi", "1a", 0, 0, 0], ["Bi", "1b", 0, 0, 0.5], ["O", "2i", 0.0672, 0.6517, 0.6206], ["O", "2i", 0.0741, 0.6708, 0.0366], ["O", "2i", 0.1209, 0.9013, 0.2754], ["O", "2i", 0.2964, 0.0712, 0.5145], ["O", "2i", 0.2996, 0.0759, 0.9517], ["O", "2i", 0.4436, 0.3515, 0.1671], ["O", "2i", 0.4545, 0.3624, 0.6555]], "relaxed_in": "r²SCAN", "starting_structure": "a guess, made by putting other elements into another crystal's structure, and relaxing or resizing it with learned potentials"}, "values": {"host_band_gap_eV": 3.05, "stable_charges": [0, -1, -2], "further_charges_may_be_stable": true, "transition_levels": [{"charges": "0/-1", "above_valence_band_eV": null, "below_conduction_band_eV": null}, {"charges": "-1/-2", "above_valence_band_eV": 0.86, "below_conduction_band_eV": 2.19}]}, "ground_state": {"method": "r²SCAN", "program": "our DFT code", "energy_above_hull_meV_per_atom": 0, "magnetic_order": "none"}, "notes_on_the_results": {"notes": ["Charges from 0 to −2 were calculated, in a supercell of 66 atoms whose images lie 9.9 Å apart. There, at one mean-value k-point, away from Γ, VASP relaxed ten defect structures with PBEsol, and then, with r²SCAN, the best at each charge that the defect held. A relaxation stops, often at its first step in the second functional, once it is predicted to gain under 4 meV more in the first or 8 meV in the second, and that gain is counted. One that runs out of steps may have up to 50 meV left. The size correction (after Kumagai and Oba) uses a static permittivity of 15 to 21 by axis. Of two sites it is on the one that is lowest at a charge of −2, by 0.60 eV in PBEsol. Its other charges were started only there, and on another site its levels may differ.", "VASP then ran HSE06 on three of the defect's structures and on the perfect cell, with the atoms held. Those are the states that were stable in r²SCAN or might become so, and the hybrid hasn't tested any other charge. The valence-band top is the perfect cell's highest level, moved by r²SCAN's step from its k-point to the true top, and the gap of 3.0 eV is HSE06's by our DFT code. These values leave out spin–orbit coupling, which widens the ground state's gap by 0.04 eV.", "A carrier that is widely spread in r²SCAN isn't shown to be localised in the hybrid. In so small a cell its exchange with itself and the size correction then make its level too deep, so that isn't settled. In our tests such acceptors came out 0.15 to 0.35 eV deeper than measured.", "As the Fermi level rises through the gap, the defect's charge goes from 0 to −1, then −2. (0/−1) isn't settled, and came out 0.29 eV above the valence-band top and 2.76 eV below the conduction-band bottom. (−1/−2) lies 0.86 eV above the valence-band top and 2.19 eV below the conduction-band bottom. No positive state was found to be stable in the gap.", "Counting from the valence-band top, the study from r²SCAN's energies, in the same gap, has (0/−1) not settled; (−1/−2) at 1.07 eV. That study's energy at a charge of −1 isn't plain r²SCAN's, whose self-interaction tends to spread a carrier. The trapped hole's energy is taken from its orbital, as calculated in the same structure without that carrier.", "At a charge of −2, it has 6 O at 2.18 to 2.36 Å, where Bi had 6 O at 2.06 to 2.15 Å. At a charge of −1, with one unpaired electron and 65% of the atoms' spin on one O, it has 6 O at 2.15 to 2.58 Å, where Bi had 6 O at 2.06 to 2.15 Å. At a charge of 0, it has 6 O at 2.09 to 2.38 Å, where Bi had 6 O at 2.06 to 2.15 Å, and lies 0.3 Å off the site, and two O have formed a bond of 1.55 Å.", "At a charge of 0, HSE06 leaves a force of 1.0 eV/Å, net of any in the perfect cell, on an atom, so that state might gain up to some tenths of an eV by relaxing. With self-interaction taken out, the study in r²SCAN traps a hole 1.07 eV from the valence-band top, at a charge of −1. Methods can differ by half an eV or more on such a carrier, even on one structure.", "No run was made at a positive charge, since the search stops where PBEsol shows no level of the defect's own for more holes, so such a state isn't ruled out.", "The remaining notes are on the crystal's structure and ground state.", "Learned potentials relaxed some other structures of this formula and put them higher, and DFT didn't calculate them, so one may still be lower."]}, "run_times": {"this_property": ["Our DFT code, r²SCAN single point (22 atoms, 36 k-points): 11 s on 4 vCPUs (AMD EPYC).", "Our DFT code, HSE06 single point with band energies (22 atoms, 36 k-points, bands at 1 k-point): 3.3 min on 16 vCPUs (AMD EPYC).", "Our DFT code, r²SCAN single point with band energies (22 atoms, 75 k-points, bands at 4 k-points): 8 s on 16 vCPUs (AMD EPYC).", "Our DFT code, r²SCAN DFPT Γ-point phonons, permittivity and Born charges with their ground state (22 atoms, 60 k-points, further k-points of its own for the field's response): 93 s on 16 vCPUs (AMD EPYC).", "pydefect, finite-size charge corrections, 17 runs: 2 to 6 s each on 4 vCPUs, summing to 49 s.", "Its runs, timed or not, include those on the perfect crystal, and the semilocal search for the defect's structures."]}}